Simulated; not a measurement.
{"formula": "Au3Sn2Bi3", "space_group": "Cmcm", "property": "Mössbauer parameters", "of": {"nucleus": "119Sn"}, "method": {"name": "r²SCAN+rVV10", "program": "dft", "known_error": "In our tests its isomer shifts missed 27 measured ones by 0.12 mm/s on average, and its splittings were typically a quarter off, and too large for tin(II)."}, "notes": ["The parameters are for atoms at rest. Velocities are for the γ ray of 23.87 keV. The splitting has the sign of eQVzz, for the excited level's tabulated quadrupole moment Q of −132 mb (Stone, IAEA, INDC(NDS)-0833, 2021).", "The isomer shift is against CaSnO₃ or SnO₂, from the density at the nucleus by a straight line that is fitted to the measured shifts of 27 sites. How well it ranks similar crystals hasn't been tested.", "Spin–orbit coupling is left out, which can move the gradients at and beside Au, Sn and Bi. In our tests it moved some heavy elements' by next to nothing, and Bi's in Bi₂Se₃ by over half."], "values": {"sites": {"Sn": {"isomer_shift_mm_per_s": 2.52, "quadrupole_splitting_mm_per_s": 0.73, "Vzz_1e21_V_per_m2": -8.19, "asymmetry": 0.7, "Vzz_axis": "towards a neighbouring Au"}}}, "structure": {"cell": {"a": 4.159, "b": 12.797, "c": 15.029}, "sites": [["Au", "4c", 0, 0.1624, 0.25], ["Au", "8f", 0, 0.1031, 0.5372], ["Sn", "8f", 0, 0.2672, 0.0913], ["Bi", "4c", 0, 0.9228, 0.25], ["Bi", "8f", 0, 0.45, 0.6178]], "relaxed_in": "r²SCAN+rVV10", "starting_structure": "a calculated one from the Alexandria database"}, "ground_state": {"method": "r²SCAN+rVV10", "program": "dft", "energy_above_hull_meV_per_atom": 85, "magnetic_order": "none"}, "notes_on_the_results": {"notes": ["By Löwdin's projections, Sn's valence shell holds 1.72 s and 2.54 p electrons, of which the p orbital along the axis of Vzz holds 0.92 electrons, and the two across it 0.81 each on average. These counts move charge from anions to cations, so they compare only between sites with like neighbours, and to about 0.03 electron. In our tests an imbalance of under 0.2 electron followed the gradient poorly. In a few test crystals an s electron was worth about +3.6 mm/s of shift, and a p electron −0.4."]}, "run_times": {"this_property": ["r²SCAN+rVV10 single point with electric field gradients, 2 runs (16 atoms): 16 s (216 k-points) and 30 s (450 k-points) on 16 vCPUs (Intel Xeon).", "r²SCAN+rVV10 single point (16 atoms, 240 k-points): 37 s on 16 vCPUs (Intel Xeon).", "Together these used 22 vCPU-minutes."]}}